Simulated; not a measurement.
{"formula": "CaLaCrTaO6", "space_group": "Pc", "property": "piezoelectric response", "method": {"name": "r²SCAN+U (U = 1 eV on Cr), from the Berry phases and stresses of strained cells, the Born charges and the vibrations at Γ, at 0 K, with those charges from Berry phases, and with the electronic permittivity in HSE06, in its magnetic order", "program": "dft", "known_error": "In our tests of r²SCAN on three crystals like wurtzite, d₃₃ was 2 to 20% from the measured one, and a soft crystal's coefficients, or those whose electrons' and atoms' parts largely cancel, can be much further off; none of those tests was on a magnet."}, "notes": ["Perturbation theory here doesn't take r²SCAN with spin, so the electronic permittivity, on which k² and g rest in part, is HSE06's. In our tests HSE06's electronic permittivity was 5% below the measured one in MnO, and 7 to 25% below PBEsol+U's in four oxides.", "The coefficients are the independent ones of one domain, in Voigt's notation, with x along a and y in the plane of a and b. e is for a held strain, and d for a free crystal. Both change sign in the inverted crystal.", "The values leave out spin–orbit coupling.", "The remaining notes are on the crystal's structure and ground state.", "In our tests on oxides, the gap in r²SCAN with a U missed measured ones by 0.5 eV on average, and was about as often too wide as too narrow.", "r²SCAN+U can choose the wrong magnetic order, or give one to a crystal that really has none."], "caution": "The crystal's structure or ground state is in some doubt; see the notes after the results.", "structure": {"cell": {"a": 5.443, "b": 5.569, "c": 10.038, "beta": 122.27}, "sites": [["Ca", "2a", 0, 0.2034, 0], ["La", "2a", 0.4506, 0.2894, 0.4918], ["Cr", "2a", 0.2186, 0.2522, 0.7452], ["Ta", "2a", 0.7205, 0.2472, 0.2443], ["O", "2a", 0.0519, 0.0328, 0.2951], ["O", "2a", 0.3879, 0.458, 0.1977], ["O", "2a", 0.4461, 0.0306, 0.683], ["O", "2a", 0.6153, 0.2868, 0.026], ["O", "2a", 0.8431, 0.2063, 0.468], ["O", "2a", 0.9922, 0.4697, 0.8105]], "relaxed_in": "r²SCAN+U (U = 1 eV on Cr)", "starting_structure": "a calculated one from the Materials Project"}, "values": {"largest_longitudinal_e_C_per_m2": 0.33, "largest_longitudinal_d_pC_per_N": 3.5, "largest_shear_d_pC_per_N": 6.2, "size_of_hydrostatic_d_pC_per_N": 2.7, "largest_longitudinal_g_mV_m_per_N": 14.0, "largest_thickness_coupling_k2_percent": 0.3, "largest_shear_thickness_coupling_k2_percent": 0.5, "largest_clamped_film_e31f_C_per_m2": 0.38, "largest_harvesting_figure_GPa": 0.75, "e_C_per_m2": {"e11": 0.02, "e12": -0.19, "e13": -0.29, "e15": 0.08, "e24": -0.06, "e26": -0.05, "e31": -0.06, "e32": 0.05, "e33": -0.27, "e35": -0.06}, "d_pC_per_N": {"d11": 1.7, "d12": -0.3, "d13": -3.5, "d15": 2.2, "d24": -0.9, "d26": -0.7, "d31": 0.4, "d32": 1.0, "d33": -3.1, "d35": -0.4}, "elastic_constants_GPa": {"C11": 256, "C12": 123, "C13": 99.0, "C22": 258, "C23": 86.4, "C33": 127, "C44": 69.2, "C55": 58.1, "C66": 86.3, "C15": -17.1, "C25": -10.5, "C35": 5.0, "C46": -8.2}}, "ground_state": {"method": "r²SCAN+U", "program": "dft", "energy_above_hull_meV_per_atom": 70, "magnetic_order": "antiferromagnetic"}, "notes_on_the_results": {"notes": ["The longitudinal e is largest in size along (x, y, z) = (0.30, 0.00, 0.95), at −0.33 C/m². Of that, +0.07 comes from the electrons with the atoms held, and −0.40 from the atoms' shifts, to which the vibration at 146 cm⁻¹ (40% O, 36% La and 12% Ca, by kinetic energy) gives −0.28.", "A plate's most nearly longitudinal thickness vibration has a coupling k² of up to 0.3%, with the plate's normal along (x, y, z) = (0.17, 0.00, 0.99). Along it, the static permittivity with the cell held is 28.3, and the stiffness against stretching is 135 GPa. A shear thickness vibration's k² is up to 0.5%, with the normal along (x, y, z) = (0.61, 0.00, 0.79). Its motion is along (x, y, z) = (−0.69, 0.00, 0.73), with an e of 0.21 C/m² in size and a stiffness at zero field of 37.9 GPa. The static permittivity along that normal is 27.2.", "In a film that its substrate holds in the plane, the transverse coefficient e₃₁,f, which is the charge on its faces for a stretch in the plane, is up to 0.38 C/m² in size, with the film's normal along (x, y, z) = (0.90, 0.00, 0.43). With that normal, e₃₁,f is −0.38 C/m² for a stretch along (x, y, z) = (−0.43, 0.00, 0.90), against −0.15 for one across that. Of the −0.38, +0.07 comes from the electrons with the atoms held, and −0.45 from the atoms' shifts, to which the vibration at 591 cm⁻¹ (98% O, by kinetic energy) gives −0.33. The harvesting figure e₃₁,f²/ε is up to 0.75 GPa, with the normal along (x, y, z) = (0.95, 0.00, 0.32), where the film's relative permittivity is 21.6.", "In size, the largest longitudinal d is 3.5 pC/N, along (x, y, z) = (0.22, 0.00, 0.98). The largest voltage coefficient g of a plate with electrodes on its faces, which is d over the free crystal's permittivity, both along its normal, is 14.0 mV m/N, along (x, y, z) = (0.21, 0.00, 0.98). The largest shear coefficient of any cut is 6.2 pC/N in size, with the field along (x, y, z) = (0.68, 0.00, 0.73), and the shear in a plane that contains the field. The hydrostatic coefficient, which is the polarisation that an equal pressure on all sides gives, is 2.7 pC/N in size.", "For comparison, the crystal was relaxed again and calculated wholly in PBEsol, with a U of 2.8 eV on Cr. Its volume there is 1.2% smaller. Its gap on the k-mesh is then 1.73 eV. That gives a largest longitudinal e of 0.38 C/m² and d of 4.0 pC/N. That relaxation, and any run in PBEsol with phonons or Berry phases, count in this record's times, but not in its values.", "The remaining notes are on the crystal's structure and ground state.", "The lowest calculated mixture of competing phases rests on the fitted energy of Cr, with which that metal's compounds are usually off by 0.1 eV for each of its atoms, and seldom by over 0.3. Alloys and other metal-rich compounds of Cr are left out in r²SCAN+U, and one of them might lower the mixture."]}, "run_times": {"this_property": ["r²SCAN+U finite-difference Γ-point phonons with their ground state (40 atoms, 32 k-points, spin-polarised): 37 min on 16 vCPUs (AMD EPYC).", "r²SCAN+U single point with Berry-phase polarisation, 70 runs (40 atoms, spin-polarised): from 60 s (48 k-points) to 8.7 min (100 k-points) on 16 vCPUs, summing to 2.8 h.", "HSE06 single point (40 atoms, 12 k-points, spin-polarised): 8.7 min on 16 vCPUs (AMD EPYC).", "HSE06 DFPT permittivity and Born charges with their ground state (40 atoms, 12 k-points, further k-points of its own for the field's response, spin-polarised): 18 min on 32 vCPUs (Intel Xeon).", "PBEsol+U single point, 3 runs (40 atoms, spin-polarised): from 32 s (3×3×3 k-mesh) to 61 s (75 k-points) on 16 vCPUs (Intel Xeon), summing to 2.1 min.", "PBEsol+U search for the lowest filling of the orbitals (40 atoms, 9 k-points, spin-polarised, light settings): 6.3 min on 4 vCPUs (Intel Xeon).", "PBEsol+U relaxation (40 atoms, 3×3×3 k-mesh, spin-polarised, 6 steps): 92 s on 16 vCPUs (Intel Xeon).", "PBEsol+U single point with band energies, 2 runs (40 atoms, 75 k-points, spin-polarised): 1.9 min (bands at 39 k-points) and 2.2 min (bands at 45 k-points) on 16 vCPUs (Intel Xeon).", "PBEsol+U DFPT Γ-point phonons, permittivity and Born charges with their ground state (40 atoms, 32 k-points, further k-points of its own for the field's response, spin-polarised): 15 min on 16 vCPUs (Intel Xeon).", "PBEsol+U single point with Berry-phase polarisation, 9 runs (40 atoms, 100 k-points, spin-polarised): 50 s to 3.3 min each on 16 vCPUs (Intel Xeon), summing to 19 min.", "Together these used 78 vCPU-hours."]}}